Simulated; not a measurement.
{"formula": "Nb3Co8Pt", "space_group": "P3m1", "property": "magnetocrystalline anisotropy and orbital moments", "method": {"name": "r²SCAN with spin–orbit coupling, in the projected form, by second variation, summed by tetrahedra, without the spins' canting", "program": "dft", "known_error": "On 20 ferromagnetic metals in our tests, given their measured structures and orders, it had the measured easy direction for 16 and the anisotropy constant within a factor of two for 10, but another order can reverse its sign. r²SCAN has no unique form for spins that can tilt. On 60 random magnets with small cells, in the DFT code but with smearing, older PAW data and coarser k-meshes, the spin–orbit part in its multicollinear form, which we trust less, differed from the projected form's by a median of 21%, and had the other sign for 6."}, "notes": ["The anisotropy field is 2K/M, the magnetic hardness is √(K/μ₀M²), and the bound on the energy product is for a coercivity as large as that field.", "The anisotropy is for 0 K, and includes the dipolar energy. We haven't tested the orbital moments against measurements.", "An element's sites are numbered as they come in the structure.", "The remaining notes are on the crystal's structure and ground state.", "r²SCAN puts the magnetic metals Cr, Fe and Co too low in energy beside many of their compounds, so one that has been made can seem unstable, most of all where that element is among its competing phases.", "r²SCAN can give a metal moments that are too large, or that the real one lacks, and can choose the wrong order."], "caution": "Some of these results are doubtful; see the notes after them.", "structure": {"cell": {"a": 4.761, "c": 7.8}, "sites": [["Nb", "1a", 0, 0, 0], ["Nb", "1a", 0, 0, 0.3789], ["Nb", "1b", "1/3", "2/3", 0.5167], ["Co", "1c", "2/3", "1/3", 0.4443], ["Co", "1c", "2/3", "1/3", 0.9447], ["Co", "3d", 0.4964, 0.5036, 0.1937], ["Co", "3d", 0.8357, 0.1643, 0.6951], ["Pt", "1b", "1/3", "2/3", 0.8839]], "relaxed_in": "r²SCAN", "starting_structure": "a calculated one from the Alexandria database"}, "values": {"anisotropy_constant_MJ_per_m3": 0.39, "anisotropy_energy_meV_per_magnetic_atom": 0.047, "easy_axis": "c", "direction_is_clear_of_the_k_point_error": true, "anisotropy_field_T": 0.93, "magnetic_hardness_parameter": 0.67, "bound_on_the_energy_product_kJ_per_m3": 219, "spin_magnetisation_T": 1.05, "orbital_moments_μB": {"spins along c": {"Nb1": -0.007, "Nb2": -0.004, "Co1": 0.105, "Co2": 0.058, "Co3": 0.08, "Co4": 0.07, "Pt": 0.047}, "spins along a": {"Nb1": -0.012, "Nb2": -0.006, "Co1": 0.094, "Co2": 0.062, "Co3": 0.082, "Co4": 0.073, "Pt": 0.038}}}, "ground_state": {"method": "r²SCAN", "program": "dft", "energy_above_hull_meV_per_atom": 8, "magnetic_order": "ferromagnetic"}, "notes_on_the_results": {"notes": ["Spin–orbit coupling is added to the collinear state by second variation. In r²SCAN the spin moments within atomic spheres are Nb1 −0.24, Nb2 0.34, Co1 1.85, Co2 1.82, Co3 1.79, Co4 1.84, Pt 0.13 μB. The magnetic atoms are taken to be those of Co1, Co2, Co3 and Co4.", "The easy axis is c. Spins at right angles to it, along a, cost 0.047 meV per magnetic atom more, so K = 0.390 MJ/m³, to within about 0.093 from the k-points and how they are summed.", "In meV per magnetic atom, the energy along a less that along c is made of +0.040 from spin–orbit coupling in second variation with smearing, +0.007 from removing the smearing and −0.001 from the dipolar fields between the atoms (without a sample's shape). Half the change in each element's spin–orbit energy is Nb −0.064, Co −0.025, Pt +0.141. That splits what two elements cause together equally between them, and would add up to the first part if second order were exact.", "Orbital moments are means over a site's atoms, projected on orthogonalised (Löwdin) atomic orbitals, in second variation, and positive where parallel to the atom's spin.", "The elements' parts nearly cancel, so second variation may be far off a self-consistent result.", "The dipolar part is summed over the spin density of the run without spin–orbit coupling. It leaves out each atom's field on itself, taking an atom to be all the points that lie nearest to it.", "In its projected form, r²SCAN sees the spin density only along the direction that is being tested, so a tilt of the spins away from that direction has no exchange field. Symmetry lets the spins cant when they lie along some of these directions. The projected form leaves out the energy of that canting, which can exceed the whole anisotropy, and reverse its sign.", "The finest k-mesh has 2,304 points. The directions' energies are summed on it by tetrahedra, which have no smearing but converge more slowly with the k-mesh. The density, the spin and orbital moments and the elements' shares have a Gaussian smearing of 0.1 eV. The PAW data and the cutoff, of 627 eV, are the defaults of the DFT code."]}, "run_times": {"this_property": ["r²SCAN single point (12 atoms, 288 k-points, spin-polarised): 1.8 min on 4 vCPUs (Intel Xeon).", "NumPy and SciPy, dipolar sum over the spin density: 11 s on 4 vCPUs (Intel Xeon).", "r²SCAN single point with force-theorem magnetic anisotropy, continued from the converged state (12 atoms, 288 k-points, 2,304-point k-mesh for the non-self-consistent bands, spin-polarised): 20 min on 4 vCPUs (Intel Xeon).", "Together these used 89 vCPU-minutes."]}}